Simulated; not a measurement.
{"formula": "CrCo3As4", "space_group": "Pm", "property": "orbital make-up of the electronic states", "method": {"name": "r²SCAN, with Löwdin's projections of the states", "program": "our DFT code", "known_error": "In our tests on 61 crystals, our DFT code and VASP agreed within 0.05 eV on a centre and 1 point on a share nine times in ten, but another choice of orbitals often changes a share by 10 to 60% of itself, and typically moves a centre by 0.1 eV, or by 0.3 for an early metal's d and 0.7 for a metal's p."}, "notes": ["Our DFT code projects the states on free atoms' orbitals, made orthogonal by Löwdin's method, and our own script averages over energy, so counts and shares are approximate.", "A shell's centre is the mean energy of the middle 80% of its filled states, over all its element's atoms, and its marks are the means around their 10% and 90% points. Its count includes its share of the bonds, so a formally empty shell has one too.", "Energies are from the Fermi level, and states are counted down to −12 eV, or −17 for Cr 3d, As 4s and As 4p. A shell may have gaps between its marks, so its centre is a mean and needn't be a level. Weight in a distant band can pull a mark far out, and the centre too.", "Densities of states are of both spins, and are converged to about 5%, except beside narrow peaks and in dips. Those at the Fermi level are averaged over about 0.1 eV, so beside a steep edge they take in its tail.", "The rest of the states lies in shells that aren't named, such as most elements' outer s, or in no orbital, as between the atoms. Most metals' empty p shells aren't projected on, so their neighbours' counts and shares take in part of that weight.", "The remaining notes are on the crystal's structure and ground state.", "r²SCAN puts the magnetic metals Cr, Fe and Co too low in energy beside many of their compounds, so one that has been made can seem unstable, most of all where that element is among its competing phases.", "r²SCAN can give a metal moments that are too large, or that the real one lacks, and can choose the wrong order."], "caution": "The crystal's structure or ground state is in some doubt; see the notes after the results.", "structure": {"cell": {"a": 5.184, "b": 3.559, "c": 6.132, "beta": 90.39}, "sites": [["Cr", "1a", 0, 0, 0], ["Co", "1a", 0.4997, 0, 0.0488], ["Co", "1b", 0.4927, 0.5, 0.5064], ["Co", "1b", 0.9951, 0.5, 0.5642], ["As", "1a", 0.2217, 0, 0.3695], ["As", "1a", 0.7124, 0, 0.6845], ["As", "1b", 0.2974, 0.5, 0.8537], ["As", "1b", 0.7666, 0.5, 0.2041]], "relaxed_in": "r²SCAN", "starting_structure": "a calculated one, made by putting other elements into a structure from the Materials Project or the Crystallography Open Database and relaxing it with the learned potential PET-OMat"}, "values": {"filled_shells": {"Cr 3d": {"electrons_per_atom": 5.1, "centre_eV": -2.38, "lower_mark_eV": -5.6, "upper_mark_eV": -0.7}, "Co 3d": {"electrons_per_atom": 7.9, "centre_eV": -2.05, "lower_mark_eV": -4.2, "upper_mark_eV": -0.7}, "As 4s": {"electrons_per_atom": 1.7, "centre_eV": -11.84, "lower_mark_eV": -13.5, "upper_mark_eV": -7.8}, "As 4p": {"electrons_per_atom": 3.6, "centre_eV": -4.28, "lower_mark_eV": -6.9, "upper_mark_eV": -1.7}}, "states_at_the_fermi_level_per_eV_per_atom": 0.38, "mean_states_per_eV_per_atom_in_ranges_from_the_fermi_level": {"−1.5 to 0 eV": 1.06, "−0.3 to 0 eV": 0.56, "0 to 0.3 eV": 0.45, "0 to 1.5 eV": 0.55}, "shares_at_the_fermi_level_percent": {"Co 3d": 55, "As 4p": 25, "Cr 3d": 14, "As 4s": 3, "the rest": 3}, "states_at_the_fermi_level_per_eV_per_atom_of_its_element": {"Cr 3d": 0.42, "Co 3d": 0.56, "As 4s": 0.027, "As 4p": 0.19}}, "ground_state": {"method": "r²SCAN", "program": "our DFT code", "energy_above_hull_meV_per_atom": 55, "magnetic_order": "antiferromagnetic"}, "notes_on_the_results": {"notes": ["Within 1.5 eV of the Fermi level the density of states, per eV and atom and averaged over about 0.1 eV, is highest (1.89) at −1.30 eV. It stays above half of that from −1.83 to −0.73 eV, which reaches beyond those 1.5 eV. Within 1.5 eV of the Fermi level it is lowest (0.38) at the Fermi level.", "The remaining notes are on the crystal's structure and ground state.", "Against the structure on which the magnetic orders were first compared, the lowest one's relaxation strains the crystal by up to 1.9% and shifts atoms by up to 0.07 Å."]}, "run_times": {"this_property": ["Our DFT code, r²SCAN single point with density of states (16 atoms, 210 k-points, 1,404-point k-mesh for the density of states, spin-polarised): 7.3 min on 16 vCPUs (AMD EPYC)."]}}